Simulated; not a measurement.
{"subject": "Segregation of Cu in place of Ru to the Σ5 (310)[001] symmetric tilt boundary of RuAl (CsCl type)", "series": ["Guests in place of Ru at the Σ5 (310)[001] symmetric tilt boundary of RuAl (CsCl type), in which the guest changes", "Cu in place of Ru at the grain boundaries of RuAl (CsCl type), in which the boundary changes"], "method": "Plane-wave PAW r²SCAN, at a cutoff of 450 eV, with no spin–orbit coupling, zero-point energy or entropy. The periodic cell has 156 sites and one guest for every 0.84 nm² of the boundary, 8.9 Å from its images. Its size is fixed, and its second boundary, whose atoms are held, is 12.5 Å away. The learned potential PET-MAD proposed forms at the boundary from 50 starts. r²SCAN relaxed 6 of those forms, mostly the likeliest to be lowest. The perfect crystal, in a cell of 128 sites, was searched likewise. Throughout, the perfect crystal included, the guest replaces one Ru atom. It may prefer another sort of site, which isn't compared here. A guest beside a vacancy wasn't tried, and a large one may lie lower there. Relaxations ran to 0.015 eV/Å, looser than the program's default, on 4 k-points with a Gaussian smearing of 0.25 eV. Each energy is a single point on 26 k-points, at a smearing of 0.15 eV, with a search for lower electronic states, extrapolated to no smearing. In those the program solves a few k-points and interpolates to the rest, which isn't its default, and the search's trials take a coarser mesh. The other cells' meshes are about as dense. The other methods are such single points on r²SCAN's lowest structures, scaled to their own volume of RuAl: PBEsol (360 eV, lengths × 0.9975) and RPBE (360 eV, lengths × 1.0131). Neighbours are an element's atoms up to 1.25 times as far as its nearest. A segregation energy is a form's energy less that of the guest's lowest form in the perfect crystal, so a negative one means that the boundary binds it. Whether the guest would dissolve or precipitate isn't tested.", "known_errors": "In our tests on 6 cases in conducting compounds, twice the area moved the lowest segregation energy by 0.03 eV on average (3% of the mean size, and at most 0.05 eV), and the change in the work of separation by 0.02 eV on average (2% of the mean size, and at most 0.03 eV). Harder searches on other potentials found a form over 0.05 eV lower, in the bulk or at the boundary, in 1 of 20 random cases, and on the faces in 1 of 20. The wider cells were of NiAl, RuAl and TiN, the searches were in those, ZrN and TaN, and neither had a silicide or an antisite.", "lab_check": "Too few measurements could be compared to pass or fail our segregation energies in conducting compounds. Against the only one, a loosely measured free energy in NiAl, r²SCAN bound the guest too strongly, by 438% of the measured size.", "clean_boundary": {"method": "r²SCAN", "crystal": "CsCl type", "sigma": 5, "disorientation_deg": 36.87, "energy_J_m2": 1.424, "excess_volume_A": 0.25, "work_of_separation_J_m2": 3.66, "roomiest_hole_radius_A": 2.05, "roomiest_hole_radius_in_the_bulk_A": 1.67, "repeat_in_coincidence_cells": 1, "found_by": "A search of 759 trials on interatomic potentials, ranked by the learned PET-MAD, varied the grains' slide, the boundary's number of atoms and its repeat, at the crystal's composition. r²SCAN relaxed the lowest candidates, and this is the lowest of those that ended soundly, or the simplest that ties with it."}, "in_the_perfect_crystal": [{"form": "in place of Ru", "r²SCAN": {"site_without_the_guest": {"neighbours": "8 Al at a mean 2.58 Å and 6 Ru at a mean 2.98 Å", "Voronoi_volume_A3": 13.3}, "guest_to_neighbours_A": {"Al": [2.64, 2.64, 2.64, 2.64, 2.64, 2.64, 2.64, 2.64], "Ru": [2.93, 2.93, 2.93, 2.93, 2.93, 2.93]}, "guest_Voronoi_volume_A3": 13.7, "largest_move_of_the_host_A": 0.06, "guest_Bader_charge_e": -0.72, "guest_Hirshfeld_moment_muB": 0.0}, "PBEsol": {"guest_Hirshfeld_moment_muB": 0.0}, "RPBE": {"guest_Hirshfeld_moment_muB": 0.0}}], "at_the_boundary": [{"form": "in place of Ru, 0.3 Å from the plane (the roomiest site)", "such_places_per_nm2": 3.55, "r²SCAN": {"site_without_the_guest": {"neighbours": "3 Al at a mean 2.52 Å and 6 Ru at a mean 2.77 Å", "Voronoi_volume_A3": 15.1}, "guest_to_neighbours_A": {"Al": [2.36, 2.43, 2.65], "Ru": [2.54, 2.54, 2.99, 2.99, 3.14, 3.14]}, "guest_Voronoi_volume_A3": 15.8, "largest_move_of_the_host_A": 0.29, "guest_Bader_charge_e": -0.35, "guest_Hirshfeld_moment_muB": 0.0, "segregation_energy_eV": 0.04}, "PBEsol": {"guest_Hirshfeld_moment_muB": 0.0}, "RPBE": {"guest_Hirshfeld_moment_muB": 0.0}}, {"form": "in place of Ru, 3.2 Å from the plane", "such_places_per_nm2": 3.55, "r²SCAN": {"site_without_the_guest": {"neighbours": "8 Al at a mean 2.58 Å and 7 Ru at a mean 3.12 Å", "Voronoi_volume_A3": 13.7}, "guest_to_neighbours_A": {"Al": [2.61, 2.61, 2.63, 2.63, 2.63, 2.64, 2.64, 2.64], "Ru": [2.92, 2.93, 2.93, 2.97, 3.0, 3.51, 3.51]}, "guest_Voronoi_volume_A3": 14.1, "largest_move_of_the_host_A": 0.09, "guest_Bader_charge_e": -0.66, "guest_Hirshfeld_moment_muB": 0.0, "segregation_energy_eV": 0.29}}, {"form": "in place of Ru, 2.5 Å from the plane", "such_places_per_nm2": 3.55, "r²SCAN": {"site_without_the_guest": {"neighbours": "8 Al at a mean 2.58 Å and 5 Ru at a mean 3.04 Å", "Voronoi_volume_A3": 13.9}, "guest_to_neighbours_A": {"Al": [2.57, 2.57, 2.59, 2.59, 2.63, 2.63, 2.64, 2.64], "Ru": [2.84, 2.93, 2.93, 2.97, 3.1]}, "guest_Voronoi_volume_A3": 13.8, "largest_move_of_the_host_A": 0.1, "guest_Bader_charge_e": -0.84, "guest_Hirshfeld_moment_muB": 0.0, "segregation_energy_eV": 0.35}}, {"form": "in place of Ru, 1.7 Å from the plane", "such_places_per_nm2": 3.55, "r²SCAN": {"site_without_the_guest": {"neighbours": "6 Al at a mean 2.57 Å and 7 Ru at a mean 2.86 Å", "Voronoi_volume_A3": 13.3}, "guest_to_neighbours_A": {"Al": [2.51, 2.51, 2.53, 2.53, 2.56, 2.56], "Ru": [2.6, 2.6, 2.68, 2.94, 2.95, 2.95]}, "guest_Voronoi_volume_A3": 12.9, "largest_move_of_the_host_A": 0.36, "guest_Bader_charge_e": -0.77, "guest_Hirshfeld_moment_muB": 0.0, "segregation_energy_eV": 0.46}}, {"form": "in place of Ru, 0.6 Å from the plane", "such_places_per_nm2": 3.55, "r²SCAN": {"site_without_the_guest": {"neighbours": "8 Al at a mean 2.77 Å and 7 Ru at a mean 3.01 Å", "Voronoi_volume_A3": 14.9}, "guest_to_neighbours_A": {"Al": [2.59, 2.59, 2.66, 2.66, 2.7, 2.7], "Ru": [2.75, 2.76, 2.79, 2.95, 2.96, 3.09]}, "guest_Voronoi_volume_A3": 15.0, "largest_move_of_the_host_A": 0.08, "guest_Bader_charge_e": -0.41, "guest_Hirshfeld_moment_muB": 0.0, "segregation_energy_eV": 0.63}}, {"form": "in place of Ru, 2.3 Å from the plane (the tightest site)", "such_places_per_nm2": 3.55, "r²SCAN": {"site_without_the_guest": {"neighbours": "8 Al at a mean 2.52 Å and 6 Ru at a mean 3.07 Å", "Voronoi_volume_A3": 12.7}, "guest_to_neighbours_A": {"Al": [2.51, 2.51, 2.54, 2.54, 2.55, 2.55, 2.63, 2.63], "Ru": [2.76, 2.94, 2.94, 3.02, 3.03]}, "guest_Voronoi_volume_A3": 13.0, "largest_move_of_the_host_A": 0.08, "guest_Bader_charge_e": -1.05, "guest_Hirshfeld_moment_muB": 0.0, "segregation_energy_eV": 0.63}}], "lowest_form": {"segregation_energy_eV": {"r²SCAN": 0.04, "PBEsol": 0.0, "RPBE": -0.05}, "agreement": "In r²SCAN, PBEsol and RPBE the value is within 0.05 eV of zero."}, "cohesion": {"method": "The cell is parted at the weakest cut that was found for the clean boundary (others may be as weak) by 13 Å of vacuum, with a dipole correction, and relaxed. The change in the work of separation is the guest's energy on the faces less that in its lowest form at the boundary (Rice and Wang's measure), so a positive one strengthens it and a negative one embrittles it. This is ideal brittle parting, with no plasticity, and it matters only as far as the guest gathers there. r²SCAN relaxed 3 of the potential's forms on the faces.", "lab_check": "Too few measurements could be compared to pass or fail our changes to cohesion in conducting compounds. r²SCAN had the right sign for 0 of 2 guests that mechanical tests find to strengthen NiAl's boundaries, or for 2 of 2 with the guest left where the cut finds it. No other compound was checked.", "doubts": ["Some of these results are doubtful; see the notes after them."], "with_the_guest_in_its_lowest_form_on_or_just_under_either_face": {"form": "in place of Ru, in the outermost plane of a face that ends in Ru", "r²SCAN": {"site_without_the_guest": {"neighbours": "6 Ru at a mean 2.68 Å and 2 Al at a mean 2.99 Å"}, "guest_to_neighbours_A": {"Ru": [2.53, 2.53, 2.58, 2.58, 3.03, 3.03], "Al": [2.78, 3.14]}, "largest_move_of_the_host_A": 0.11, "guest_Bader_charge_e": -0.04, "guest_Hirshfeld_moment_muB": 0.06, "change_in_work_function_eV": 0.05, "segregation_energy_eV": -0.66}, "PBEsol": {"guest_Hirshfeld_moment_muB": 0.03}, "RPBE": {"guest_Hirshfeld_moment_muB": 0.05}, "change_in_work_of_separation_eV_per_guest": {"r²SCAN": -0.7, "PBEsol": -0.71, "RPBE": -0.66}, "at_this_coverage": {"r²SCAN": {"J_m2": -0.13, "percent_of_the_clean_work": -3.6}}, "agreement": "The methods agree on the sign. In r²SCAN, PBEsol and RPBE it lowers the work of separation of the boundary. They span 0.05 eV, or 7% of the largest."}, "with_the_guest_left_where_that_cut_finds_it": "the same form", "notes_on_the_results": {"doubts": ["In r²SCAN, PBEsol and RPBE, on the faces, the cell without the guest is magnetic, and the guest can change its moments."]}}, "structure": {"about": "The lowest form at the boundary, relaxed in r²SCAN, in Å, from the guest outwards. The boundary is normal to z.", "cell": [[8.949, 0.0, 0.0], [0.0, 9.433, 0.0], [0.0, 0.0, 25.033]], "atoms": "Cu 0.00 0.00 0.00; Al 0.00 -2.03 -1.21; Al 0.00 1.07 -2.19; Ru 1.51 0.59 1.95; Ru -1.51 0.59 1.95; Al 0.00 2.40 1.11; Ru 1.52 -2.43 0.85; Ru -1.52 -2.44 0.85; Al 0.00 -1.26 2.81; Ru 3.14 0.04 -0.03; Ru -3.14 0.04 -0.04; Ru 1.50 2.77 -0.90; Ru -1.50 2.77 -0.90; Ru 1.49 -0.88 -2.89; Ru -1.49 -0.88 -2.89; Al 2.98 -2.07 -1.21; Al -2.98 -2.07 -1.21; Al 2.98 1.09 -2.22; Al -2.98 1.09 -2.23; Al 2.98 2.42 1.14; Al -2.98 2.42 1.14; Al 0.00 1.68 3.88; Al 2.95 -1.27 2.86; Al -2.95 -1.28 2.86; Al 0.00 -3.94 2.27; Ru 1.49 -3.81 -2.06; Ru -1.49 -3.81 -2.06; Al 0.00 -4.61 -0.25; Ru 1.48 1.95 -3.99; Ru -1.49 1.95 -3.99; Al 0.00 3.74 -2.92; Ru 1.49 3.53 2.83; Ru -1.49 3.53 2.84; Al 0.00 -2.76 -3.93; Al 0.00 0.02 -4.84; Ru 4.47 0.58 2.06; Ru 1.49 -0.23 4.75; Ru -1.49 -0.23 4.75; Ru -4.47 -2.16 0.90; Al 2.95 1.68 3.90; Al -2.95 1.68 3.90; Ru 1.49 -3.03 3.98; Ru -1.49 -3.03 3.98; Ru 4.47 2.72 -0.87; Ru 4.47 -0.86 -2.83; Al 3.00 -3.93 2.26; Al -3.00 -3.93 2.26; Al 2.96 -4.63 -0.26; Al -2.96 -4.63 -0.26; Al 2.98 3.75 -2.93; Al -2.98 3.75 -2.93; Al 2.99 -2.76 -3.92; Al -2.99 -2.76 -3.92; Al 2.99 0.02 -4.83; Al -2.99 0.02 -4.83; Al 0.00 -2.05 5.83; Ru 4.47 -3.83 -2.04; Ru 1.49 -1.84 -5.80; Ru -1.50 -1.84 -5.80; Ru 4.47 1.96 -3.99; Ru 4.47 3.53 2.84; Ru 1.49 2.62 5.77; Ru -1.49 2.62 5.77; Ru 4.47 -0.23 4.75; Al 0.00 2.91 -5.86; Al 0.00 4.47 4.83; Al 0.00 0.70 6.64; Ru 4.47 -3.02 3.98; Al 2.98 -2.05 5.84; Al -2.98 -2.05 5.84; Ru 1.49 -4.69 -4.82; Ru -1.49 -4.69 -4.82; Ru 1.49 0.99 -6.74; Ru -1.49 0.99 -6.74; Al 2.98 2.91 -5.86; Al -2.98 2.91 -5.86; Al 2.98 4.47 4.83; Al -2.98 4.47 4.83; Al 2.98 0.71 6.64; Al -2.98 0.71 6.64; Ru 4.47 -1.84 -5.79; Al 0.00 -3.76 -6.68; Al 0.00 -0.86 -7.69; Ru 4.47 2.62 5.76; Ru 1.49 -1.11 7.69; Ru -1.49 -1.11 7.69; Ru 1.49 -3.97 6.72; Ru -1.49 -3.97 6.72; Ru 4.47 -4.69 -4.82; Ru 4.47 0.99 -6.74; Al 2.98 -3.76 -6.68; Al -2.99 -3.76 -6.68; Al 2.98 -0.86 -7.69; Al -2.99 -0.86 -7.69; Al 0.00 3.62 7.67; Ru 1.49 3.83 -7.75; Ru -1.49 3.83 -7.75; Ru 1.49 1.69 8.52; Ru -1.49 1.69 8.52; Al 0.00 1.91 -8.61; Ru 4.47 -1.11 7.69; Al 2.98 3.62 7.67; Al -2.99 3.62 7.67; Ru 4.47 -3.97 6.71; Al 0.00 -3.03 8.59; Ru 1.49 -2.79 -8.54; Ru -1.50 -2.79 -8.54; Al 2.98 1.92 -8.61; Al -2.99 1.92 -8.61; Al 2.98 -3.03 8.58; Al 0.00 -0.09 9.58; Al -2.99 -3.03 8.58; Ru 4.47 3.83 -7.75; Ru 4.47 1.69 8.52; Ru 1.49 0.06 -9.69; Ru -1.49 0.06 -9.69; Al 2.98 -0.09 9.58; Al -2.98 -0.09 9.58; Ru 4.47 -2.79 -8.55; Al 0.00 -1.92 -10.27; Al 0.00 2.57 10.29; Al 0.00 -4.58 -9.60; Ru 4.47 0.06 -9.69; Ru 1.49 -1.96 10.46; Ru -1.50 -1.96 10.46; Ru 1.49 4.53 9.63; Ru -1.50 4.53 9.63; Al 2.98 -1.92 -10.27; Al -2.99 -1.92 -10.27; Al 2.98 2.57 10.29; Al -2.99 2.57 10.29; Al 2.98 -4.58 -9.60; Al -2.99 -4.58 -9.60; Ru 1.49 3.02 -10.54; Ru -1.49 3.02 -10.54; Al 0.00 1.19 -11.37; Ru 4.47 -1.96 10.46; Ru 4.47 4.53 9.63; Ru 1.49 0.92 11.63; Ru -1.49 0.92 11.63; Al 2.98 1.19 -11.37; Al -2.99 1.19 -11.37; Ru 4.47 3.02 -10.54; Al 0.00 -3.71 11.29; Al 2.98 -3.71 11.29; Al -2.99 -3.71 11.29; Ru 1.49 -3.65 -11.62; Ru -1.49 -3.65 -11.62; Al 0.00 -1.12 12.24; Ru 4.47 0.92 11.63; Al 2.98 -1.12 12.24; Al -2.99 -1.12 12.24; Ru 4.47 -3.65 -11.62; Ru 0.00 3.63 12.49; Ru 2.98 3.63 12.49; Ru -2.99 3.63 12.49"}, "run_times": ["relaxations with the learned potential PET-MAD, which propose the guest's sites, 3 runs (128 to 156 atoms): 32 to 192 s each on 16 vCPUs (AMD EPYC, Intel Xeon).", "r²SCAN relaxation, 10 runs (128 to 156 atoms): 93 to 374 s each on 8 vCPUs (AMD EPYC).", "r²SCAN single point, with a search for lower electronic states, in the DFT code (128 atoms): 162 s on 16 vCPUs (AMD EPYC).", "r²SCAN single point, with a search for lower electronic states, in the DFT code, 9 runs (128 to 156 atoms): 33 to 248 s each on one H200.", "PBEsol stresses of the perfect crystal, for its lattice, in the DFT code (2 atoms): 5 s on 16 vCPUs (AMD EPYC).", "PBEsol single point, with a search for lower electronic states, in the DFT code, 5 runs (128 to 156 atoms): 17 to 104 s each on one H200.", "RPBE stresses of the perfect crystal, for its lattice, in the DFT code (2 atoms): 5 s on 16 vCPUs (AMD EPYC).", "RPBE single point, with a search for lower electronic states, in the DFT code, 3 runs (128 to 156 atoms): 20 to 25 s each on one H100.", "r²SCAN single point, with a search for lower electronic states, in the DFT code (156 atoms): 52 s on one H100.", "RPBE single point, with a search for lower electronic states, in the DFT code, 3 runs (156 atoms): 34 to 67 s each on one H200.", "r²SCAN relaxation, in which at least one calculation stopped for want of memory: 240 s on 8 vCPUs (AMD EPYC).", "r²SCAN relaxation (156 atoms): 448 s on 16 vCPUs (AMD EPYC).", "r²SCAN relaxation, 5 runs (156 atoms): 26 to 39 s each on one H200.", "r²SCAN single point, with a search for lower electronic states, in the DFT code (156 atoms): 3,758 s on 32 vCPUs (AMD EPYC).", "PBEsol single point, with a search for lower electronic states, in the DFT code (156 atoms): 57 s on one H100."]}